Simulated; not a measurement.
{"formula": "Y3ScO6", "space_group": "Cmc2_1", "property": "point defect", "of": {"defect": "Sc vacancy"}, "method": {"name": "r²SCAN supercell at one k-point, searched from several starting structures in PBEsol, corrected for its size, and set against HSE06's band edges", "program": "VASP 6.6.1, with our DFT code for the band edges and the permittivity, and pydefect 0.10.1 for the correction"}, "notes": ["Charges from +3 to −3 were calculated, in a supercell of 80 atoms whose images lie 10.5 Å apart. There, at one mean-value k-point, away from Γ, VASP relaxed 57 defect structures with PBEsol, and then, with r²SCAN, the best at each charge that the defect held. A relaxation stops, often at its first step in the second functional, once it is predicted to gain under 4 meV more in the first or 8 meV in the second, and that gain is counted. One that runs out of steps may have up to 50 meV left. The size correction (after Kumagai and Oba) uses a static permittivity of 14.4 to 17.9 by axis.", "Only the nearest neighbours are listed, so longer bonds may be left out.", "The remaining notes are on the crystal's structure and ground state.", "The gap in r²SCAN is typically 20 to 30% too narrow, by our tests."], "caution": "Some of these results are doubtful; see the notes after them.", "values": {"stable_charges": null, "transition_levels": null, "formation_energy_with_fermi_level_at_valence_band_top_eV": null, "formation_energy_with_fermi_level_in_mid_gap_eV": null}, "structure": {"cell": {"a": 8.909, "b": 10.938, "c": 5.533}, "sites": [["Y", "4a", 0, 0.1028, 0], ["Y", "8b", 0.1998, 0.3874, 0.053], ["Sc", "4a", 0, 0.3388, 0.57], ["O", "4a", 0, 0.2775, 0.2254], ["O", "4a", 0, 0.4825, 0.8346], ["O", "8b", 0.1557, 0.2477, 0.7494], ["O", "8b", 0.1608, 0.0147, 0.2743]], "relaxed_in": "r²SCAN", "starting_structure": "a calculated one from the Alexandria database"}, "ground_state": {"method": "r²SCAN", "program": "our DFT code", "energy_above_hull_meV_per_atom": 66, "magnetic_order": "none"}, "notes_on_the_results": {"notes": ["The band edges are HSE06's, by our DFT code, 5.4 eV apart. Aligned by the mean electrostatic potential, HSE06's valence-band top lies 0.73 eV below r²SCAN's, and its conduction-band bottom 0.36 eV above r²SCAN's, whose gap is 4.30 eV with the supercell's settings. Unless it is said below, a deep level stays put while those edges move, so its depth changes by that edge's shift.", "The defect's levels aren't settled, since at a charge of 0 a run didn't finish or didn't settle.", "The study goes on without counting those runs of the defect, so none of the numbers below is settled. As the Fermi level rises through the gap, the defect's charge goes from +2 to +1, then 0, then −1, then −3. (+2/+1) lies 0.78 eV above the valence-band top and 4.61 eV below the conduction-band bottom. (+1/0) lies 1.28 eV above the valence-band top and 4.11 eV below the conduction-band bottom. (0/−1) lies 1.35 eV above the valence-band top and 4.04 eV below the conduction-band bottom. (−1/−3) lies 1.69 eV above the valence-band top and 3.70 eV below the conduction-band bottom. It takes more than one electron at once (negative U), and there the charge −2 lies 0.15 eV higher.", "At a charge of −3, its 5 nearest O (at first 1.98 to 2.35 Å away) move by 0.2 to 0.5 Å outwards. At a charge of −1, its 5 nearest O (at first 1.98 to 2.35 Å away) move by up to 0.3 Å outwards and 0.4 Å inwards, and two O have formed a bond of 1.51 Å. At a charge of 0, with one unpaired electron and 86% of the atoms' spin on two O, one O atom nearby moves 1.7 Å, and then has 1 O at 1.36 Å. At a charge of +1, one O atom nearby moves 2.1 Å, into the empty site, and then has 2 O at 1.47 Å. At a charge of +2, with one unpaired electron and 82% of the atoms' spin on three O, one O atom nearby moves 2.0 Å, into the empty site, and then has 2 O at 1.37 Å.", "Formation energy, not settled: 0.38 eV with the Fermi level in mid-gap (1.67 eV at the valence-band top and −7.71 eV at the conduction-band bottom), under the conditions of growth that favour the defect most, with a chemical potential, counted from the element at 0 K, of −7.99 eV for Sc, in equilibrium with O₂ gas at 1000 K and 1 bar and solid Sc₂O₃ from the Materials Project. Under the conditions that favour it least, it costs 7.99 eV more. Where the energy is below zero, the defect would form until it had moved the Fermi level. These energies put the crystal 61 meV per atom above its competing phases of other formulas, so it is taken as level with them, which narrows the chemical potentials' range or fixes them.", "At a charge of −1 the defect can capture an electron from the conduction-band bottom, which frees 3.55 eV. Its luminescence isn't settled, since its levels aren't, so these numbers are only for information. The atoms then move, by 4.5 amu^½ Å in mass-weighted distance, and give 3.63 eV to phonons, which is more than that, so it gives off no light. Of that relaxation, 0.23 eV is the correction for the cell's size, mostly for the ions' polarisation beyond it. The motion and its forces are only those within the cell. By the forces that set off that motion, the phonons' mean energy is 57 meV, and so the Huang–Rhys factor is 64. The two states' parabolas cross 0.00 eV up, which is the classical barrier to capture without light. Any error in HSE06's gap passes into these energies. This capture is at the level (−1/−2), 1.84 eV above the valence-band top and 3.55 eV below the conduction-band bottom. That isn't among the levels above, since the state at a charge of −2 misses being stable by 0.15 eV where it comes nearest. In that state, with one unpaired electron and 84% of the atoms' spin on two O, its 5 nearest O (at first 1.98 to 2.35 Å away) move about 0.2 Å outwards.", "At a charge of 0 at least one starting structure didn't settle, or rearranged the whole cell, and is left out. At a charge of −1 or above, the vacancy's holes can bond the anions around it in many ways. So further starting structures brought those anions together, or moved one towards the empty site. The most promising new structures, if any, were also relaxed in r²SCAN, and count where it finds them clearly lower. A still lower one isn't ruled out.", "The remaining notes are on the crystal's structure and ground state.", "The crystal lies 66 meV per atom above another structure of this formula, one built by analogy with a form of Ho₃ScO₆, in space group R-3."], "on_the_method": {"known_error": "This sort of defect wasn't checked systematically, but donors' levels deeper than 0.1 eV were 0.4 eV from measured ones on average, and anion vacancies' 0.6 eV; formation energies were 0.5 eV off for Schottky and Frenkel pairs, nearly all in halides, and a like calculation of neutral oxygen vacancies was 0.8 eV off."}}, "run_times": {"this_property": ["Our DFT code, r²SCAN single point (20 atoms, 36 k-points): 12 s on 4 vCPUs (AMD EPYC).", "Our DFT code, HSE06 single point with band energies (20 atoms, 36 k-points, bands at 3 k-points): 87 s on 16 vCPUs (AMD EPYC).", "Our DFT code, r²SCAN single point with band energies (20 atoms, 64 k-points, bands at 4 k-points): 14 s on 4 vCPUs (AMD EPYC).", "Our DFT code, r²SCAN DFPT Γ-point phonons, permittivity and Born charges with their ground state (20 atoms, 36 k-points, further k-points of its own for the field's response): 52 s on 16 vCPUs (AMD EPYC).", "pydefect, finite-size charge corrections, 65 runs: 1 to 3 s each on 4 vCPUs, summing to 2.3 min.", "Its runs, timed or not, include those on the perfect crystal, and any on an element, but not those behind its hull of competing phases."]}}